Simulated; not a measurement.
{"formula": "K3Zr(SO4)F5·H2O", "space_group": "P2_1/c", "property": "refractive index and optical absorption", "method": {"name": "r²SCAN by independent particles, moved to HSE06's gap, without excitons, local fields, phonons or spin–orbit coupling", "program": "dft", "known_error": "In our tests on 54 crystals with direct gaps over 1.2 eV, it missed the refractive index measured below the gap by 3% on average, while Abbe numbers were about a quarter too high, and absorption near the edge was often only half the measured."}, "notes": ["The onsets share the error of HSE06's gap. In our tests on 19 crystals other than halides to which it gave over 6 eV, HSE06 missed the measured gap, mostly an edge of absorption, by 0.65 eV on average, and was usually too narrow.", "The remaining notes are on the crystal's structure and ground state.", "The gap in r²SCAN is typically 20 to 30% too narrow, by our tests."], "values": {"refractive_index_at_long_wavelengths": 1.49, "electronic_permittivity": 2.23, "refractive_index_at_589_nm": 1.5, "refractive_index_at_589_nm_by_polarisation": {"at 16° from c": 1.49, "at 53° from a": 1.5, "along b": 1.52}, "birefringence_at_long_wavelengths": 0.026, "birefringence_at_589_nm": 0.028, "abbe_number": 81, "onset_of_direct_absorption_at_1_per_μm_eV": 7.3, "onset_above_band_gap_eV": 0.0, "onset_of_direct_absorption_at_10_per_μm_eV": 8.95, "direct_absorption_at_589_nm_per_μm": 0, "efficiency_of_an_ideal_solar_cell_0.5_μm_thick_by_direct_absorption_percent": 0.0}, "structure": {"cell": {"a": 6.693, "b": 16.688, "c": 10.967, "beta": 127.46}, "sites": [["K", "4e", 0.065, 0.1182, 0.4693], ["K", "4e", 0.2932, 0.1626, 0.1848], ["K", "4e", 0.4158, 0.6167, 0.5451], ["Zr", "4e", 0.2249, 0.6938, 0.8011], ["H", "4e", 0.4035, 0.5515, 0.065], ["H", "4e", 0.5187, 0.0091, 0.6965], ["S", "4e", 0.0254, 0.039, 0.8291], ["O", "4e", 0.0398, 0.0923, 0.7237], ["O", "4e", 0.0453, 0.0428, 0.2285], ["O", "4e", 0.1842, 0.5793, 0.677], ["O", "4e", 0.2599, 0.0421, 0.9853], ["O", "4e", 0.366, 0.5212, 0.1245], ["F", "4e", 0.0993, 0.2221, 0.9034], ["F", "4e", 0.1145, 0.7398, 0.9227], ["F", "4e", 0.302, 0.6884, 0.3028], ["F", "4e", 0.4868, 0.6379, 0.0038], ["F", "4e", 0.4888, 0.192, 0.7172]], "relaxed_in": "r²SCAN", "starting_structure": "a measured one from the Crystallography Open Database"}, "ground_state": {"method": "r²SCAN", "program": "dft", "energy_above_hull_meV_per_atom": 2, "magnetic_order": "none"}, "notes_on_the_results": {"notes": ["Every transition is moved up by 1.32 eV, which makes the least direct gap 7.30 eV, as in HSE06. That is also its band gap.", "The transition across r²SCAN's least direct gap, at Γ, is weak: its Kane energy 2|p|²/m is 0.08 eV, as a mean over polarisations. Several states lie at each end, and the Kane energy is summed over those at one end. The first transition at that point whose mean Kane energy is 1 eV or more lies 1.70 eV higher.", "Some polarisation reaches 1 per μm at 7.30 eV, and at 7.41 eV all of them do, a spread of 0.11 eV. The first polarisation lies along b and the last at 3° from c, 90° apart.", "Up to 14 eV, the mean ε₂, smoothed by 0.1 eV, has peaks of 1.7 at 9.1 eV, 1.7 at 9.8 eV, 2.5 at 12.0 eV and 2.3 at 12.8 eV."]}, "run_times": {"this_property": ["HSE06 single point with band energies (68 atoms, 6 k-points, bands at 7 k-points): 48 s on 32 vCPUs (AMD EPYC).", "r²SCAN single point with independent-particle optics (68 atoms, 20 k-points, 464 bands, k·p interpolation between the k-points): 86 s on 16 vCPUs (AMD EPYC).", "r²SCAN single point with independent-particle optics (68 atoms, 20 k-points, 1 k-point for the optics, 160 empty bands): 54 s on 16 vCPUs (AMD EPYC).", "Together these used 63 vCPU-minutes."]}}